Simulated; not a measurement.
{"material": "amorphous SiO₂/largely crystalline HfO₂ with an oxide layer of 75% Cs and 25% Mg", "family": "dipole layers between amorphous silica and largely crystalline hafnia", "design": {"dopant": "Cs", "codopant": "Mg", "share": 25}, "added_cations_1e14_per_cm2": {"Cs": 5.44, "Mg": 1.81}, "method": "Learned potentials made this structure. NEP89 quenched the two films, and PET-MAD relaxed them, and then, with every mass set to 25 u, melted the middle of the stack at 5000 K, held it at 3200 K for 4.5 ps, cooled it to 1400 K in 9 ps and then to 100 K, and relaxed it. r²SCAN at 500 eV (PAW, Γ point, dipole correction) then relaxed it for up to 12 steps, towards 0.12 eV/Å. Atoms tagged 0 stayed where the potentials put them, and those tagged 2 moved as one body. The undoped stacks' and crystalline oxides' values were calculated beforehand in the DFT code, with the same PAW files. A threshold shift is the vacuum step of a blank, which is the same stack with a layer of HfO₂, less this stack's.", "check_against_measurements": "This method missed its check: for six elements, differences between mean shifts were 0.32 V off, where 0.25 was allowed and predicting no change gives 0.44. That supports a large change's direction, and not its size. The other quantities are unchecked. No measured shift was compared for Cs.", "limits": "There is no silicon channel, gate metal or fixed charge, and the layer was put at the interface by hand. The potentials have no explicit long-range electrostatics. PET-MAD's energies favour large dipoles more than r²SCAN's do, so it probably exaggerates differences between layers. The slab's free faces can set its gap. The melt's height is fixed by an assumed volume for each oxide, which the added thickness mostly repeats.", "note": "This is one small glass. Its step scatters from glass to glass by 0.6 to 1.2 V, depending on the layer, so only the mean of many is a prediction. A state's shares are as the DFT code divides it among the atoms, and another division would give other shares.", "zero_of_the_shifts": "The blank only adds HfO₂ to HfO₂, which should shift nothing, yet its vacuum step lies 0.26 ± 0.05 V from that of the stack with no layer, for an unknown cause. So the zero of these shifts is unsure by about that much, and those from the blank were mostly more negative than the measured ones.", "threshold_shift_of_all_cells_V": {"mean": -1.752, "standard_error": 0.116, "cells": 122, "mean_from_the_stack_with_no_layer": -1.481}, "r2SCAN": {"vacuum_step_hafnia_less_silica_eV": -0.615, "slab_gap_eV": 4.042, "highest_filled_state_shares": {"O": 0.93, "Si": 0.0, "Hf": 0.04, "Cs": 0.01, "Mg": 0.01}, "lowest_empty_state_shares": {"O": 0.46, "Si": 0.02, "Hf": 0.17, "Cs": 0.34, "Mg": 0.0}, "threshold_shift_V": -1.24, "largest_force_left_eV_per_angstrom": 0.176, "dopants": {"Cs": {"effective_coordination_number": 5.35, "oxygen_bond_angstrom": 3.059, "share_of_its_oxygens_on_Si": 0.58, "share_of_its_oxygens_on_Hf": 0.5}, "Mg": {"effective_coordination_number": 4.85, "oxygen_bond_angstrom": 2.066, "share_of_its_oxygens_on_Si": 0.55, "share_of_its_oxygens_on_Hf": 0.55}}, "Si_O_Si_bridges": 44, "oxygens_on_one_Si": 8, "O_O_bonds": 0}, "structure_from_the_learned_potentials": {"cell_angstrom": [10.5, 10.5, 30.0], "elements": "O O O O O O O O O O Si O O Si O Si O Si Si Si O O Si O Si Si O O O O O O O O O Si Si Si Si O O O O Si Si Si Si O O O O O O Si O Si Si Si O Si Si O O O Si O O O O O O O Hf O O Hf O O O Hf Hf O Hf O Hf Hf Hf Hf O Hf O O Hf O O O Hf Hf Hf O O O O O O O O O O O O Hf Hf O Hf Hf O O O Hf O O Hf O O O O O Hf O O O O O O Hf O O Hf O O O O Hf O Cs Cs O Cs O O O Cs Cs Cs Mg Mg", "tags": "0000001010011001100101110011100000010111111100110101001010111010101111111112112222111122112121221122222111122212112212111111212121221221221122221111111111111", "positions_angstrom": [[5.554, 1.892, 6.291], [6.562, 4.452, 5.783], [10.26, 9.547, 7.728], [0.335, 1.472, 8.847], [4.855, 10.169, 7.656], [3.696, 0.195, 5.315], [9.592, 4.647, 11.593], [0.95, 10.071, 5.402], [1.391, 9.043, 12.815], [6.982, 8.707, 7.756], [5.445, 3.518, 6.585], [3.593, 7.572, 13.834], [4.548, 0.887, 11.597], [2.313, 3.588, 6.219], [0.058, 5.784, 7.994], [3.657, 6.985, 9.706], [2.398, 5.448, 12.384], [0.138, 5.9, 6.38], [1.889, 1.726, 8.451], [4.535, 7.75, 12.599], [4.656, 7.613, 8.561], [2.137, 7.059, 9.118], [2.801, 7.156, 17.162], [7.929, 3.69, 9.702], [2.177, 0.62, 5.775], [10.296, 10.442, 9.057], [7.112, 4.336, 12.144], [1.852, 0.982, 11.971], [8.788, 2.224, 11.692], [8.821, 9.131, 5.698], [3.919, 3.954, 6.127], [5.776, 3.847, 8.175], [0.394, 7.495, 6.03], [2.238, 0.575, 7.383], [6.264, 9.827, 5.515], [5.682, 10.223, 11.48], [7.304, 8.705, 6.143], [3.144, 1.612, 11.205], [0.859, 6.067, 9.365], [10.472, 6.622, 13.103], [8.846, 0.184, 9.806], [6.446, 5.791, 10.11], [3.783, 7.812, 11.116], [2.718, 4.681, 11.046], [7.601, 5.665, 6.225], [6.919, 4.729, 8.979], [8.637, 0.642, 11.356], [5.411, 9.134, 12.645], [7.612, 5.646, 7.848], [3.866, 5.416, 10.116], [9.173, 5.46, 5.779], [9.822, 0.011, 12.268], [2.057, 3.175, 7.766], [10.387, 9.056, 6.186], [0.767, 9.794, 10.21], [5.102, 0.3, 6.171], [6.79, 5.892, 11.689], [5.566, 8.991, 8.521], [1.412, 4.681, 10.041], [0.884, 10.128, 11.82], [8.348, 3.687, 11.263], [7.103, 7.134, 5.688], [5.605, 6.486, 12.573], [1.957, 2.213, 5.352], [9.688, 6.287, 11.789], [1.336, 4.87, 5.869], [5.778, 9.55, 10.02], [8.123, 6.797, 11.883], [3.226, 3.194, 11.534], [10.348, 6.815, 10.398], [2.947, 1.496, 9.623], [7.145, 0.306, 11.857], [8.284, 3.039, 19.522], [1.303, 9.765, 20.773], [8.341, 1.736, 21.064], [1.335, 7.229, 23.153], [1.148, 4.491, 20.51], [10.097, 6.959, 18.888], [8.334, 5.863, 24.628], [10.085, 4.564, 24.257], [4.837, 1.98, 23.156], [4.837, 5.86, 24.625], [10.125, 0.43, 20.555], [3.457, 4.026, 19.584], [6.587, 0.308, 20.506], [9.967, 5.634, 20.519], [6.583, 9.812, 24.255], [6.587, 4.567, 24.256], [1.214, 3.576, 17.478], [6.662, 5.748, 20.517], [6.583, 8.34, 22.863], [6.8, 9.518, 18.797], [1.334, 1.978, 23.157], [1.341, 1.738, 21.058], [1.333, 8.669, 24.678], [8.332, 0.611, 24.632], [2.904, 5.692, 20.52], [1.259, 8.375, 19.264], [10.082, 9.814, 24.256], [3.086, 3.089, 22.871], [10.085, 3.09, 22.869], [8.332, 8.669, 24.675], [4.838, 3.42, 24.682], [4.838, 2.639, 16.996], [5.002, 9.606, 20.728], [1.283, 7.023, 20.99], [6.781, 1.692, 18.952], [4.831, 0.61, 24.628], [10.085, 8.34, 22.866], [3.084, 8.341, 22.866], [8.368, 9.726, 20.869], [8.334, 7.228, 23.15], [1.548, 2.877, 19.316], [8.38, 7.03, 21.007], [4.834, 7.228, 23.151], [3.086, 4.564, 24.258], [10.042, 9.546, 18.91], [1.335, 5.859, 24.626], [4.348, 7.548, 17.215], [4.905, 2.718, 18.878], [3.133, 9.161, 19.166], [10.091, 1.931, 19.154], [0.401, 5.415, 17.381], [1.617, 8.317, 17.166], [8.335, 3.421, 24.682], [6.825, 6.998, 19.005], [10.082, 5.811, 22.67], [3.051, 1.485, 18.982], [8.335, 1.977, 23.157], [4.892, 1.673, 20.918], [1.334, 3.418, 24.685], [3.077, 0.562, 22.671], [8.318, 4.464, 20.976], [3.085, 5.813, 22.671], [10.08, 0.562, 22.672], [3.233, 0.15, 20.561], [4.834, 8.668, 24.679], [6.582, 0.562, 22.671], [8.356, 8.392, 19.39], [9.493, 4.523, 18.768], [1.332, 0.609, 24.63], [6.586, 5.812, 22.668], [6.587, 3.091, 22.868], [3.083, 9.815, 24.256], [4.763, 6.574, 20.823], [9.832, 8.426, 15.086], [5.991, 0.129, 16.087], [2.397, 6.538, 18.73], [0.35, 3.725, 14.062], [6.382, 4.189, 19.282], [2.154, 5.98, 16.251], [9.683, 5.548, 16.0], [4.07, 4.467, 14.596], [6.868, 5.525, 16.595], [2.151, 0.544, 16.38], [5.035, 8.299, 19.042], [1.848, 7.191, 13.033]]}, "structure_after_r2SCAN": {"cell_angstrom": [10.5, 10.5, 30.0], "elements": "O O O O O O O O O O Si O O Si O Si O Si Si Si O O Si O Si Si O O O O O O O O O Si Si Si Si O O O O Si Si Si Si O O O O O O Si O Si Si Si O Si Si O O O Si O O O O O O O Hf O O Hf O O O Hf Hf O Hf O Hf Hf Hf Hf O Hf O O Hf O O O Hf Hf Hf O O O O O O O O O O O O Hf Hf O Hf Hf O O O Hf O O Hf O O O O O Hf O O O O O O Hf O O Hf O O O O Hf O Cs Cs O Cs O O O Cs Cs Cs Mg Mg", "tags": "0000001010011001100101110011100000010111111100110101001010111010101111111112112222111122112121221122222111122212112212111111212121221221221122221111111111111", "positions_angstrom": [[5.554, 1.892, 6.291], [6.562, 4.452, 5.783], [10.26, 9.547, 7.728], [0.335, 1.472, 8.847], [4.855, 10.169, 7.656], [3.696, 0.195, 5.315], [9.574, 4.627, 11.58], [0.95, 10.071, 5.402], [1.387, 8.948, 12.816], [6.982, 8.707, 7.756], [5.445, 3.518, 6.585], [3.602, 7.635, 13.825], [4.601, 0.911, 11.572], [2.313, 3.588, 6.219], [0.058, 5.784, 7.994], [3.645, 6.977, 9.692], [2.388, 5.471, 12.362], [0.138, 5.9, 6.38], [1.889, 1.726, 8.451], [4.504, 7.742, 12.559], [4.656, 7.613, 8.561], [2.125, 7.051, 9.107], [2.644, 7.088, 16.596], [7.918, 3.676, 9.694], [2.177, 0.62, 5.775], [10.296, 10.442, 9.057], [7.083, 4.313, 12.133], [1.926, 0.892, 11.971], [8.758, 2.204, 11.683], [8.821, 9.131, 5.698], [3.919, 3.954, 6.127], [5.776, 3.847, 8.175], [0.394, 7.495, 6.03], [2.238, 0.575, 7.383], [6.264, 9.827, 5.515], [5.708, 10.211, 11.472], [7.304, 8.705, 6.143], [3.17, 1.593, 11.187], [0.846, 6.066, 9.375], [10.429, 6.623, 13.099], [8.848, 0.173, 9.802], [6.426, 5.779, 10.105], [3.809, 7.826, 11.069], [2.702, 4.687, 11.039], [7.601, 5.665, 6.225], [6.919, 4.729, 8.979], [8.66, 0.619, 11.353], [5.393, 9.126, 12.619], [7.612, 5.646, 7.848], [3.854, 5.406, 10.103], [9.173, 5.46, 5.779], [9.868, 0.017, 12.259], [2.057, 3.175, 7.766], [10.387, 9.056, 6.186], [0.774, 9.777, 10.197], [5.102, 0.3, 6.171], [6.766, 5.875, 11.686], [5.566, 8.991, 8.521], [1.399, 4.671, 10.033], [0.92, 10.049, 11.817], [8.329, 3.676, 11.258], [7.103, 7.134, 5.688], [5.569, 6.47, 12.555], [1.957, 2.213, 5.352], [9.67, 6.267, 11.791], [1.336, 4.87, 5.869], [5.808, 9.564, 10.006], [8.097, 6.772, 11.882], [3.187, 3.178, 11.523], [10.308, 6.793, 10.385], [2.956, 1.48, 9.61], [7.185, 0.245, 11.884], [8.185, 2.994, 19.001], [1.185, 9.693, 20.194], [8.249, 1.655, 20.5], [1.23, 7.141, 22.575], [1.05, 4.398, 19.907], [9.964, 6.908, 18.298], [8.23, 5.775, 24.051], [9.98, 4.476, 23.68], [4.732, 1.892, 22.578], [4.732, 5.772, 24.047], [10.021, 0.371, 19.975], [3.358, 3.956, 18.969], [6.505, 0.221, 19.943], [9.877, 5.565, 19.96], [6.478, 9.724, 23.677], [6.483, 4.479, 23.678], [1.141, 3.544, 16.893], [6.557, 5.679, 19.949], [6.479, 8.252, 22.285], [6.733, 9.464, 18.2], [1.229, 1.89, 22.579], [1.247, 1.658, 20.463], [1.229, 8.581, 24.1], [8.228, 0.523, 24.054], [2.783, 5.61, 19.917], [1.137, 8.315, 18.689], [9.978, 9.726, 23.678], [2.981, 3.002, 22.293], [9.98, 3.002, 22.292], [8.227, 8.582, 24.097], [4.734, 3.332, 24.104], [4.884, 2.482, 16.472], [4.932, 9.531, 20.16], [1.171, 6.933, 20.398], [6.721, 1.63, 18.411], [4.727, 0.523, 24.05], [9.98, 8.252, 22.288], [2.98, 8.253, 22.288], [8.264, 9.64, 20.317], [8.23, 7.14, 22.572], [1.471, 2.771, 18.708], [8.281, 6.951, 20.432], [4.729, 7.14, 22.573], [2.981, 4.476, 23.68], [9.916, 9.5, 18.335], [1.231, 5.771, 24.048], [4.209, 7.356, 16.723], [4.817, 2.62, 18.36], [3.054, 8.979, 18.704], [9.981, 1.881, 18.58], [0.222, 5.322, 16.838], [1.572, 8.354, 16.63], [8.231, 3.333, 24.104], [6.732, 6.928, 18.44], [9.977, 5.723, 22.092], [2.97, 1.371, 18.391], [8.23, 1.889, 22.58], [4.796, 1.594, 20.334], [1.23, 3.33, 24.107], [2.973, 0.474, 22.093], [8.224, 4.397, 20.442], [2.98, 5.725, 22.093], [9.976, 0.474, 22.094], [3.127, 0.049, 19.988], [4.73, 8.58, 24.101], [6.477, 0.474, 22.093], [8.259, 8.323, 18.836], [9.386, 4.459, 18.233], [1.227, 0.522, 24.052], [6.482, 5.724, 22.09], [6.483, 3.003, 22.29], [2.979, 9.727, 23.678], [4.648, 6.472, 20.23], [9.579, 8.488, 14.891], [6.958, 0.752, 15.755], [2.174, 6.396, 18.09], [0.396, 3.323, 13.818], [6.272, 4.113, 18.75], [1.886, 6.078, 15.549], [9.488, 5.296, 15.48], [3.912, 4.247, 14.462], [6.748, 5.602, 15.958], [3.165, -0.108, 15.394], [4.955, 8.193, 18.482], [1.796, 7.035, 13.404]]}, "run_times": ["melt and quench of 2 cells with the learned potential PET-MAD, 64 runs (157 atoms): 2,923 to 5,324 s each on 4 vCPUs (AMD EPYC, Intel Xeon).", "r²SCAN relaxation, 126 runs (157 atoms): 111 to 1,093 s each on 16 vCPUs (AMD EPYC, Intel Xeon).", "HSE06 single point, 4 runs (157 atoms): 379 to 848 s each on 16 vCPUs (AMD EPYC, Intel Xeon)."]}